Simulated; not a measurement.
{"formula": "Nb2CAs", "space_group": "P6_3/mmc", "property": "vacancy", "of": {"defect": "As vacancy", "charge": 0}, "method": {"name": "r²SCAN supercell, relaxed in a fixed cell", "program": "dft", "known_error": "In 25 pure metals the vacancy's energy was 0.3 eV from the measured one on average and up to 1.1 eV off; no alloy or metallic compound was checked, and of magnetic compounds only two oxides, whose O vacancies were 0.3 and 0.9 eV too high."}, "notes": ["It is in a supercell of 72 atoms that repeats every 10.0 Å.", "In the compound the chemical potential of As is at most its element's, and wherever it is lower, the vacancy costs less by as much."], "structure": {"cell": {"a": 3.344, "c": 11.877}, "sites": [["Nb", "4f", "1/3", "2/3", 0.5944], ["C", "2a", 0, 0, 0], ["As", "2c", "1/3", "2/3", 0.25]], "relaxed_in": "r²SCAN", "starting_structure": "a calculated one from the Materials Project"}, "values": {"formation_energy_with_its_atom_put_in_its_element_eV": 2.37, "the_same_with_no_atom_moved_eV": 2.57, "element_as": "black As (space group Cmce, not its usual form)", "change_of_net_moment_muB": 0.0}, "ground_state": {"method": "r²SCAN", "program": "dft", "energy_above_hull_meV_per_atom": 0, "magnetic_order": "none"}, "notes_on_the_results": {"notes": ["Relaxing moves the nearest atoms: 6 Nb by 0.04 Å outwards.", "A learned potential (PET-OMat) gave DFT its first guess, and found no other low minimum by pushing the atoms around this vacancy."]}, "run_times": {"this_property": ["The learned potential PET-OMat, relaxations of a supercell with a vacancy (71 atoms, 1 defect position): 3.3 min on 16 vCPUs (AMD EPYC).", "r²SCAN relaxation in a fixed cell, 2 runs (3×3×3 k-mesh): 41 s (72 atoms, 4 steps) and 47 s (71 atoms, 5 steps) on 16 vCPUs (AMD EPYC).", "r²SCAN single point, 4 runs (71 atoms): from 29 s (3×3×3 k-mesh) to 84 s (180 k-points) on 16 vCPUs (AMD EPYC), summing to 3.9 min.", "r²SCAN single point, 2 runs (8 atoms): 6 s (243 k-points) and 14 s (1,620 k-points) on 4 vCPUs (AMD EPYC).", "Together these used 2.3 vCPU-hours.", "Its runs, timed or not, include those on the perfect crystal, but not any shared ones behind its element's energy."]}}